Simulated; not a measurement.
{"formula": "RbLiRhCl6", "space_group": "C2", "property": "magnetic ordering temperature, exchange couplings and magnons", "method": {"name": "r²SCAN+rVV10 fit to collinear orders' energies, with a classical Monte Carlo", "program": "The DFT code and UppASD 6.0.2", "known_error": "On insulators in our tests, it came within a quarter of the measured ordering temperature for 8 of 17, and was mostly too high."}, "notes": ["These values belong to the calculated collinear order, which may well not be the real one, and another order would have others.", "The couplings are from the energies of collinear orders, with the relaxed crystal held. 18 runs were made, in cells of up to 72 atoms. The k-meshes have 24 to 48 points.", "The model leaves out anisotropy, which can hold a collinear order against a small gain.", "The Curie–Weiss temperature is much rougher than an ordering temperature, and can have the wrong sign where couplings compete.", "A coupling's neighbours are the number of such pairs that an atom of its first site has, on average.", "With the same couplings, quantum spins S would have mean-field and Curie–Weiss temperatures (S + 1)/S times as large as these classical ones.", "The remaining notes are on the crystal's structure and ground state.", "Without a U, the gap in r²SCAN+rVV10 of a compound with moments on an open d shell can be several times too narrow.", "r²SCAN+rVV10 can choose the wrong magnetic order, or give one to a crystal that really has none."], "caution": "Some of these results are doubtful; see the notes after them.", "structure": {"cell": {"a": 15.084, "b": 10.144, "c": 6.696, "beta": 111.4}, "sites": [["Rb", "2a", 0, 0, 0], ["Rb", "2b", 0, 0.4402, 0.5], ["Li", "4c", 0.225, 0.3026, 0.2654], ["Rh", "4c", 0.2306, 0.1408, 0.7859], ["Cl", "4c", 0.1197, 0.2555, 0.8943], ["Cl", "4c", 0.1332, 0.1724, 0.4212], ["Cl", "4c", 0.1481, 0.9457, 0.7596], ["Cl", "4c", 0.1558, 0.52, 0.2988], ["Cl", "4c", 0.1815, 0.6162, 0.8561], ["Cl", "4c", 0.1967, 0.8325, 0.2485]], "relaxed_in": "r²SCAN+rVV10", "starting_structure": "a calculated one from the Alexandria database"}, "values": {"curie_temperature_K": null, "mean_field_temperature_K": null, "curie_weiss_temperature_K": -59, "model_keeps_the_order": false, "magnon_bandwidth_meV": null, "mean_spins_with_what_they_induce_μB": {"Rh": 1.0}, "chief_couplings": [{"pair": "Rh–Rh", "distance_Å": 5.75, "neighbours": 2, "J_meV": -8.1}, {"pair": "Rh–Rh", "distance_Å": 6.51, "neighbours": 2, "J_meV": 0.5}]}, "ground_state": {"method": "r²SCAN+rVV10", "program": "dft", "energy_above_hull_meV_per_atom": 78, "magnetic_order": "ferromagnetic", "kind_of_order_is_decided_in_this_method": false}, "notes_on_the_results": {"notes": ["They are fitted to E = −Σ J e·e over pairs of unit vectors, so a positive J favours parallel spins. There are 7 couplings, out to 9.1 Å, which take in those of longer bonds. Of the couplings, 5 are too small to tell from none, and taken as none. The fit has no separate term for one bond within that reach, at 9.09 Å, so its coupling is either missing or taken in by others. The fit misses the energies by 0.15 meV per spin, where those energies span 17 meV per spin. In this method it is a metal, whose couplings can reach much further than these cells show, so the fit is rougher than an insulator's. One of the orders lies 16 meV per spin below the calculated order.", "All of one atom's couplings add up to: Rh −15.1 meV.", "Cooled in UppASD, the model ends in a spiral or canted state, 16 meV per spin below this order. In that state the Rh–Rh pairs at 5.75 Å that are parallel in this order have a mean cosine of −1.00.", "In a classical Monte Carlo (UppASD) the cooled state orders at 15 K, against 67 K in mean field. Since that state isn't the collinear order that was calculated, neither of its temperatures is given as a value. In one direction its order has next to no stiffness, since its layers or chains are hardly coupled or since couplings cancel, and a lone layer or chain of such spins never quite orders. So the Monte Carlo's figure is only an estimate: the temperature at which the order spreads across the finite sample that was simulated, or across one of its layers. Whether and where the real crystal orders would depend on its anisotropy and on quantum fluctuations, which are left out.", "The remaining notes are on the crystal's structure and ground state.", "The crystal's relaxation began in space group P312 with 9 atoms in the primitive cell, and didn't keep that symmetry.", "The magnetic order is undecided, since the lowest states are too close to rank with confidence.", "The ground state leaves out spin–orbit coupling, which is strong on Rh, and can change or remove the moments, and with them the order and any gap."]}, "run_times": {"this_property": ["r²SCAN+rVV10 single point, 18 runs (spin-polarised): from 41 s (36 atoms, 48 k-points) to 3.9 min (72 atoms, 24 k-points) on 16 vCPUs, summing to 32 min.", "UppASD, classical Heisenberg Monte Carlo temperature scan with the model's ground state (4 spins and 8 couplings per cell, supercells of some thousands of spins): 70 s on 16 vCPUs (AMD EPYC).", "Together these used 8.9 vCPU-hours."]}}